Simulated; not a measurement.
{"formula": "YAgAl3", "space_group": "I4mm", "property": "Bader charges", "method": {"name": "r²SCAN, with Bader's analysis of the density", "program": "our DFT code", "known_error": "In our tests on over 100 crystals, our DFT code's and VASP's mean charges of an element differed by 0.01 e in the median, and by about 0.3 e at most, in perchlorates, where our DFT code's match a calculation with all the electrons."}, "notes": ["Sites are numbered by element in the order of the structure's list, and are given only where an element's atoms differ by 0.05 e or more.", "A Bader charge is not an oxidation state: in a salt it's usually smaller, and in an alloy it also counts how the atoms share the space.", "Our own script averages the atoms' charges, and gives any maximum of the density on a bond between two like atoms of a non-metal or metalloid to those atoms.", "Electrons between the atoms, as in an electride, count as an atom's unless the density has a maximum there."], "caution": "The crystal's structure or ground state is in some doubt; see the notes after the results.", "structure": {"cell": {"a": 4.158, "c": 11.331}, "sites": [["Y", "2a", 0, 0, 0], ["Ag", "2a", 0, 0, 0.3726], ["Al", "2a", 0, 0, 0.5909], ["Al", "4b", 0, 0.5, 0.2369]], "relaxed_in": "r²SCAN", "starting_structure": "a calculated one from the Alexandria database"}, "values": {"mean_charges_e": {"Y": 1.63, "Ag": -2.43, "Al": 0.27}, "charges_of_unlike_sites_e": {"Al1": -0.4, "Al2": 0.6}, "mean_basin_volumes_Å3": {"Y": 17.1, "Ag": 31.3, "Al": 16.5}}, "ground_state": {"method": "r²SCAN", "program": "our DFT code", "energy_above_hull_meV_per_atom": 4, "magnetic_order": "none"}, "notes_on_the_results": {"notes": ["The remaining notes are on the crystal's structure and ground state.", "Learned potentials relaxed some other structures of this formula and put them higher, and DFT didn't calculate them, so one may still be lower."]}, "run_times": {"this_property": ["Our DFT code, r²SCAN single point with Bader charges (5 atoms, 864 k-points): 12 s on 4 vCPUs (AMD EPYC)."]}}